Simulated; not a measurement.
{"formula": "C10H10Br4Cl2N2O2U", "space_group": "P-1", "property": "electric field gradients and quadrupole couplings", "method": {"name": "r²SCAN+rVV10", "program": "dft", "known_error": "In our tests on 74 crystals, 83 quadrupole couplings of various elements lay typically 10% from the measured ones, and within 25% four times in five, though small ones can be far off."}, "notes": ["The gradients are for atoms at rest. Vzz is the tensor's principal value of largest size. A coupling is the size of eQVzz/h, for the isotope's tabulated quadrupole moment Q (Stone, IAEA, INDC(NDS)-0833, 2021). A site's number counts its element's sites in the structure's order. The gradients are calculated with harder PAW data than usual, which can change the gradients at elements other than U by about a tenth.", "Spin–orbit coupling is left out, which can move the gradients at and beside U. In our tests it moved some heavy elements' by next to nothing, and Bi's in Bi₂Se₃ by over half.", "Our tests had no ²H, and no ¹⁴N in a molecule. Where water or a CH₃, NH₃ or NH₄ group turns, a measured coupling is an average, and can be far smaller.", "The remaining notes are on the crystal's structure and ground state.", "In a crystal of molecules, the gap in r²SCAN+rVV10 was typically 35 to 45% narrower than by G₀W₀ in our tests.", "With spin–orbit coupling a gap in r²SCAN+rVV10 is usually too narrow, so it needn't be nearer the real one than the gap without."], "caution": "Some of these results are doubtful; see the notes after them.", "values": {"sites": {"N": {"Vzz_1e21_V_per_m2": 1.78, "asymmetry": 0.88, "isotope": "14N", "quadrupole_coupling_size_MHz": 0.881, "highest_NQR_line_MHz": 0.854}, "H1": {"Vzz_1e21_V_per_m2": 2.68, "asymmetry": 0.07, "isotope": "2H", "quadrupole_coupling_size_MHz": 0.185, "highest_NQR_line_MHz": 0.142}, "H2": {"Vzz_1e21_V_per_m2": 2.67, "asymmetry": 0.08, "isotope": "2H", "quadrupole_coupling_size_MHz": 0.185, "highest_NQR_line_MHz": 0.142}, "H3": {"Vzz_1e21_V_per_m2": 2.65, "asymmetry": 0.06, "isotope": "2H", "quadrupole_coupling_size_MHz": 0.183, "highest_NQR_line_MHz": 0.14}, "H4": {"Vzz_1e21_V_per_m2": 2.66, "asymmetry": 0.06, "isotope": "2H", "quadrupole_coupling_size_MHz": 0.184, "highest_NQR_line_MHz": 0.141}, "H5": {"Vzz_1e21_V_per_m2": 2.96, "asymmetry": 0.14, "isotope": "2H", "quadrupole_coupling_size_MHz": 0.205, "highest_NQR_line_MHz": 0.161}, "U": {"Vzz_1e21_V_per_m2": 65.6, "asymmetry": 0.12, "Vzz_axis": "towards a neighbouring O"}, "C1": {"Vzz_1e21_V_per_m2": 3.37, "asymmetry": 0.25}, "C2": {"Vzz_1e21_V_per_m2": -3.85, "asymmetry": 0.99}, "C3": {"Vzz_1e21_V_per_m2": -4.37, "asymmetry": 0.29}, "C4": {"Vzz_1e21_V_per_m2": -3.84, "asymmetry": 0.93}, "C5": {"Vzz_1e21_V_per_m2": 3.64, "asymmetry": 0.36}, "O": {"Vzz_1e21_V_per_m2": 0.24, "asymmetry": 0.2, "isotope": "17O", "quadrupole_coupling_size_MHz": 0.148, "highest_NQR_line_MHz": 0.044}, "Br1": {"Vzz_1e21_V_per_m2": -10.6, "asymmetry": 0.78, "isotope": "79Br", "quadrupole_coupling_size_MHz": 79.3, "highest_NQR_line_MHz": 43.5}, "Br2": {"Vzz_1e21_V_per_m2": -10.5, "asymmetry": 0.9, "isotope": "79Br", "quadrupole_coupling_size_MHz": 78.1, "highest_NQR_line_MHz": 44.0}, "Cl": {"Vzz_1e21_V_per_m2": 35.7, "asymmetry": 0.26, "isotope": "35Cl", "quadrupole_coupling_size_MHz": 70.5, "highest_NQR_line_MHz": 35.6}}}, "structure": {"cell": {"a": 6.937, "b": 8.105, "c": 9.148, "alpha": 89.42, "beta": 73.84, "gamma": 71.41}, "sites": [["N", "2i", 0.4613, 0.7453, 0.2147], ["H", "2i", 0.1167, 0.7486, 0.5524], ["H", "2i", 0.2558, 0.9496, 0.3717], ["H", "2i", 0.3314, 0.4635, 0.9389], ["H", "2i", 0.454, 0.6823, 0.7737], ["H", "2i", 0.4862, 0.1699, 0.8564], ["U", "1a", 0, 0, 0], ["C", "2i", 0.2357, 0.698, 0.4439], ["C", "2i", 0.3104, 0.8095, 0.347], ["C", "2i", 0.3216, 0.5197, 0.3997], ["C", "2i", 0.4537, 0.4261, 0.8304], ["C", "2i", 0.4778, 0.4561, 0.261], ["O", "2i", 0.1929, 0.7986, 0.0125], ["Br", "2i", 0.214, 0.1847, 0.1241], ["Br", "2i", 0.2452, 0.0174, 0.7029], ["Cl", "2i", 0.2424, 0.3744, 0.5186]], "relaxed_in": "r²SCAN+rVV10", "starting_structure": "a measured one from the Crystallography Open Database"}, "ground_state": {"method": "r²SCAN+rVV10", "program": "dft", "energy_above_hull_meV_per_atom": 193, "magnetic_order": "none"}, "notes_on_the_results": {"notes": ["Where the asymmetry is near 1, Vzz's sign and axis say little."]}, "run_times": {"this_property": ["r²SCAN+rVV10 single point with electric field gradients (31 atoms, 90 k-points, 800 eV cutoff): 99 s on 16 vCPUs (AMD EPYC)."]}}